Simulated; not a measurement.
{"formula": "BaB2Se4", "space_group": "Cccm", "property": "point defect", "of": {"defect": "B vacancy"}, "method": {"name": "HSE06 supercell at one k-point, with the atoms held where r²SCAN+rVV10 left them after a search in PBEsol, and corrected for its size", "program": "VASP 6.6.1, with our DFT code for the band gap and the permittivities, our DFT code for the search for higher spins, and pydefect 0.10.1 for the correction"}, "notes": ["Charges from +3 to −3 were calculated, in a supercell of 56 atoms whose images lie 11.1 Å apart. There, at one mean-value k-point, away from Γ, VASP relaxed 37 defect structures with PBEsol, and then, with r²SCAN+rVV10, the best at each charge that the defect held. A relaxation stops, often at its first step in the second functional, once it is predicted to gain under 4 meV more in the first or 8 meV in the second, and that gain is counted. One that runs out of steps may have up to 50 meV left. The size correction (after Kumagai and Oba) uses a static permittivity of 7.5 to 9.9 by axis.", "VASP then ran HSE06 on six of the defect's structures and on the perfect cell, with the atoms held. Those are the states that were stable in r²SCAN or might become so, and the hybrid hasn't tested any other charge. The valence-band top is the perfect cell's highest level, moved by r²SCAN's step from its k-point to the true top, and the gap of 2.5 eV is HSE06's by our DFT code.", "The remaining notes are on the crystal's structure and ground state.", "The crystal lies 16 meV per atom above another structure of this formula, one built by analogy with a form of BaB₂S₄, in space group Cc.", "The gap in r²SCAN+rVV10 is typically 20 to 30% too narrow, by our tests."], "caution": "Some of these results are doubtful; see the notes after them.", "structure": {"cell": {"a": 5.542, "b": 11.079, "c": 11.089}, "sites": [["Ba", "4a", 0, 0, 0.25], ["B", "8l", 0.0002, 0.2517, 0], ["Se", "8k", 0.25, 0.25, 0.1393], ["Se", "8l", 0.2495, 0.8894, 0]], "relaxed_in": "r²SCAN+rVV10", "starting_structure": "a calculated one, made by putting other elements into a structure from the Materials Project or the Crystallography Open Database and relaxing it with the learned potential PET-OMat"}, "values": {"host_band_gap_eV": 2.54, "stable_charges": [2, 1, 0, -1, -2, -3], "transition_levels": [{"charges": "+2/+1", "above_valence_band_eV": null, "below_conduction_band_eV": null}, {"charges": "+1/0", "above_valence_band_eV": null, "below_conduction_band_eV": null}, {"charges": "0/-1", "above_valence_band_eV": 1.07, "below_conduction_band_eV": 1.47}, {"charges": "-1/-2", "above_valence_band_eV": 1.84, "below_conduction_band_eV": 0.7}, {"charges": "-2/-3", "above_valence_band_eV": 2.1, "below_conduction_band_eV": 0.44}]}, "ground_state": {"method": "r²SCAN+rVV10", "program": "our DFT code", "energy_above_hull_meV_per_atom": 16, "magnetic_order": "none"}, "notes_on_the_results": {"notes": ["A hybrid can put a charge's structures and spins in another order than r²SCAN+rVV10 does, and tends to favour bonds between anions. So any other one that r²SCAN+rVV10 had relaxed was to be repeated too, if by r²SCAN+rVV10's differences of energy it would come within 0.2 eV of being stable in HSE06, within 0.5 eV at a charge that HSE06 hadn't yet run, or within 0.8 eV where it has more such bonds than r²SCAN+rVV10's choice. None came so near.", "As the Fermi level rises through the gap, the defect's charge goes from +2 to +1, then 0, then −1, then −2, then −3. (0/−1) lies 1.07 eV above the valence-band top and 1.47 eV below the conduction-band bottom. (−1/−2) lies 1.84 eV above the valence-band top and 0.70 eV below the conduction-band bottom. (−2/−3) lies 2.10 eV above the valence-band top and 0.44 eV below the conduction-band bottom.", "At a charge of −3, its 4 nearest Se (at first 2.07 Å away) move by 0.1 to 0.5 Å outwards. At a charge of −2, with one unpaired electron and 79% of the atoms' spin on two Se, its 4 nearest Se (at first 2.07 Å away) move by up to 0.6 Å outwards and 0.1 Å inwards. At a charge of −1, its 4 nearest Se (at first 2.07 Å away) move by up to 0.7 Å outwards and 0.5 Å inwards, and two Se have formed a bond of 2.48 Å. At a charge of 0, with one unpaired electron and 78% of the atoms' spin on two Se, its 4 nearest Se (at first 2.07 Å away) move by up to 0.6 Å outwards and 0.2 Å inwards, and two Se have formed a bond of 2.43 Å. At a charge of +1, its 4 nearest Se (at first 2.07 Å away) move by up to 0.7 Å outwards and 0.5 Å inwards, and 4 atoms have between them formed 2 Se–Se bonds of 2.40 to 2.50 Å.", "Where a closed shell's last filled and first empty orbitals lay close in energy and were at least partly localised, our DFT code relaxed it in r²SCAN+rVV10 both without spin and as a triplet. For the charge of +1, where they lay 0.98 eV apart, the triplet lies 0.11 eV higher than the closed shell. So the spin at +1 is unsure in r²SCAN+rVV10. Our DFT code then ran HSE06 on both spins, each held at its own structure in r²SCAN+rVV10. In HSE06 the triplet at +1 is 0.23 eV higher than the closed shell. No state with opposed spins and no net moment was sought.", "At a charge of −1 or above, the vacancy's holes can bond the anions around it in many ways. So further starting structures brought those anions together, or moved one towards the empty site. The most promising new structures, if any, were also relaxed in r²SCAN+rVV10, and count where it finds them clearly lower. A still lower one isn't ruled out. That near the valence-band top, and at so high a charge, (+2/+1) may not lie in the gap at all, given the error of the correction for the cell's size.", "The charge 0 is stable by only 0.06 eV, which is within this method's error, so it may not be stable at all. HSE06 often makes so wide a gap too narrow, by a few tenths of an eV or, in the widest, by over 2 eV, so levels may lie further from one edge or both than is given, and one just inside the true gap may be missed.", "At one or more charges, the potentials at the distant atoms, on which the correction for the supercell's size is aligned, disagree among themselves. So that correction is unusually uncertain there, and the values that it's likeliest to spoil aren't given."], "on_the_method": {"known_error": "This sort of defect wasn't checked systematically, but donors' levels deeper than 0.1 eV were 0.3 eV from measured ones on average, and anion vacancies' 0.5 eV."}}, "run_times": {"this_property": ["Our DFT code, r²SCAN single point, 2 runs (14 atoms): 9 s (24 k-points) and 20 s (144 k-points) on 4 vCPUs (AMD EPYC).", "Our DFT code, r²SCAN single point with band energies (14 atoms, 24 k-points, bands at 56 k-points): 12 s on 16 vCPUs (AMD EPYC).", "Our DFT code, r²SCAN single point with band energies, 2 runs (14 atoms): 12 s (81 k-points, bands at 4 k-points) and 13 s (24 k-points, bands at 8 k-points) on 4 vCPUs.", "Our DFT code, HSE06 single point with band energies (14 atoms, 24 k-points, bands at 1 k-point): 96 s on 16 vCPUs (Intel Xeon).", "Our DFT code, r²SCAN DFPT Γ-point phonons, permittivity and Born charges with their ground state (14 atoms, 48 k-points, further k-points of its own for the field's response): 2.6 min on 16 vCPUs (Intel Xeon).", "pydefect, finite-size charge corrections, 48 runs: 2 to 4 s each on 4 vCPUs, summing to 1.9 min.", "Our DFT code, r²SCAN+rVV10 relaxation of a supercell's atoms, to compare its spins, 2 runs (55 atoms, 1 k-point): 2.1 min (2 steps) and 14 min (spin-polarised, 8 steps) on 4 vCPUs (Intel Xeon).", "Our DFT code, HSE06 single point of a supercell, to compare its spins, 2 runs (55 atoms, 1 k-point): 2.8 min and 5.5 min (spin-polarised) on 4 vCPUs (Intel Xeon).", "Its runs, timed or not, include those on the perfect crystal, and the semilocal search for the defect's structures."]}}